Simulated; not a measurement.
{"formula": "C12H12Br2CdN2O2", "space_group": "P-1", "property": "electric field gradients and quadrupole couplings", "method": {"name": "r²SCAN+rVV10", "program": "dft", "known_error": "In our tests on 74 crystals, 83 quadrupole couplings of various elements lay typically 10% from the measured ones, and within 25% four times in five, though small ones can be far off."}, "notes": ["The gradients are for atoms at rest. Vzz is the tensor's principal value of largest size. A coupling is the size of eQVzz/h, for the isotope's tabulated quadrupole moment Q (Stone, IAEA, INDC(NDS)-0833, 2021). A site's number counts its element's sites in the structure's order.", "Our tests had no ²H, and no ¹⁴N in a molecule. Where water or a CH₃, NH₃ or NH₄ group turns, a measured coupling is an average, and can be far smaller.", "The remaining notes are on the crystal's structure and ground state.", "The gap in r²SCAN+rVV10 is typically 20 to 30% too narrow, by our tests."], "caution": "Some of these results are doubtful; see the notes after them.", "structure": {"cell": {"a": 4.011, "b": 7.966, "c": 9.972, "alpha": 83.56, "beta": 83.28, "gamma": 84.32}, "sites": [["N", "2i", 0.0224, 0.2136, 0.7972], ["H", "2i", 0.0359, 0.6003, 0.0653], ["H", "2i", 0.0717, 0.909, 0.6873], ["H", "2i", 0.1689, 0.4154, 0.332], ["H", "2i", 0.1951, 0.5907, 0.7535], ["H", "2i", 0.3896, 0.6125, 0.1505], ["H", "2i", 0.3374, 0.7063, 0.5263], ["Cd", "1a", 0, 0, 0], ["C", "2i", 0.0242, 0.508, 0.7216], ["C", "2i", 0.1151, 0.6182, 0.1634], ["C", "2i", 0.1921, 0.2382, 0.6802], ["C", "2i", 0.264, 0.9472, 0.6072], ["C", "2i", 0.3555, 0.1132, 0.5914], ["C", "2i", 0.409, 0.8349, 0.5164], ["O", "2i", 0.2161, 0.4004, 0.6263], ["Br", "2i", 0.4208, 0.188, 0.1024]], "relaxed_in": "r²SCAN+rVV10", "starting_structure": "a measured one from the Crystallography Open Database"}, "values": {"sites": {"N": {"Vzz_1e21_V_per_m2": -4.95, "asymmetry": 0.85, "isotope": "14N", "quadrupole_coupling_size_MHz": 2.44, "highest_NQR_line_MHz": 2.35}, "H1": {"Vzz_1e21_V_per_m2": 2.7, "asymmetry": 0.04, "isotope": "2H", "quadrupole_coupling_size_MHz": 0.187, "highest_NQR_line_MHz": 0.142}, "H2": {"Vzz_1e21_V_per_m2": 2.78, "asymmetry": 0.06, "isotope": "2H", "quadrupole_coupling_size_MHz": 0.192, "highest_NQR_line_MHz": 0.147}, "H3": {"Vzz_1e21_V_per_m2": 2.7, "asymmetry": 0.05, "isotope": "2H", "quadrupole_coupling_size_MHz": 0.187, "highest_NQR_line_MHz": 0.143}, "H4": {"Vzz_1e21_V_per_m2": 2.65, "asymmetry": 0.06, "isotope": "2H", "quadrupole_coupling_size_MHz": 0.183, "highest_NQR_line_MHz": 0.14}, "H5": {"Vzz_1e21_V_per_m2": 2.76, "asymmetry": 0.04, "isotope": "2H", "quadrupole_coupling_size_MHz": 0.191, "highest_NQR_line_MHz": 0.145}, "H6": {"Vzz_1e21_V_per_m2": 2.86, "asymmetry": 0.06, "isotope": "2H", "quadrupole_coupling_size_MHz": 0.198, "highest_NQR_line_MHz": 0.151}, "Cd": {"Vzz_1e21_V_per_m2": -3.06, "asymmetry": 0.5}, "C1": {"Vzz_1e21_V_per_m2": 4.85, "asymmetry": 0.14}, "C2": {"Vzz_1e21_V_per_m2": 2.78, "asymmetry": 0.32}, "C3": {"Vzz_1e21_V_per_m2": -3.48, "asymmetry": 0.28}, "C4": {"Vzz_1e21_V_per_m2": 3.3, "asymmetry": 0.15}, "C5": {"Vzz_1e21_V_per_m2": 2.16, "asymmetry": 0.87}, "C6": {"Vzz_1e21_V_per_m2": 3.0, "asymmetry": 0.16}, "O": {"Vzz_1e21_V_per_m2": 15.9, "asymmetry": 0.66, "isotope": "17O", "quadrupole_coupling_size_MHz": 9.84, "highest_NQR_line_MHz": 2.75}, "Br": {"Vzz_1e21_V_per_m2": -17.9, "asymmetry": 0.45, "Vzz_axis": "at 90° to its shortest bond (to Cd)", "isotope": "79Br", "quadrupole_coupling_size_MHz": 134, "highest_NQR_line_MHz": 69.1}}}, "ground_state": {"method": "r²SCAN+rVV10", "program": "dft", "energy_above_hull_meV_per_atom": 217, "magnetic_order": "none"}, "notes_on_the_results": {"notes": ["By Löwdin's projections, Br's p orbital along the axis of Vzz holds 1.95 electrons, and the two across it 1.85 each on average. These counts move charge from anions to cations, so they compare only between sites with like neighbours, and to about 0.03 electron. In our tests an imbalance of under 0.2 electron followed the gradient poorly.", "Where the asymmetry is near 1, Vzz's sign and axis say little."]}, "run_times": {"this_property": ["r²SCAN+rVV10 single point with electric field gradients (31 atoms, 144 k-points): 16 s on 16 vCPUs (AMD EPYC).", "r²SCAN+rVV10 single point (31 atoms, 144 k-points): 22 s on 16 vCPUs (AMD EPYC).", "Together these used 10 vCPU-minutes."]}}